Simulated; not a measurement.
{"formula": "Th2OsPt3Si4", "space_group": "P-4m2", "property": "plasma frequency and Fermi velocity", "method": {"name": "r²SCAN", "program": "The DFT code and BoltzTraP2 26.3.1", "known_error": "In our tests on 28 metals, its plasma frequencies missed the measured ones by 13% in the median and were mostly too high, most of all in the magnets Fe and FeSn, at 1.7 and 2.6 times the measured."}, "notes": ["BoltzTraP2 interpolated the bands from 288 irreducible k-points. The sums over the Fermi surface are at 300 K, without spin–orbit coupling. The plasma frequency is Drude's, unscreened. All electrons are taken to have one mean free path λ, which isn't calculated. Correlations that make electrons heavier are left out."], "values": {"plasma_frequency_eV": 3.47, "rms_fermi_velocity_1e5_m_per_s": 5.29, "resistivity_times_mean_free_path_1e-16_ohm_m2": 22.4, "lowest_plasma_frequency_eV": 2.31, "highest_plasma_frequency_eV": 3.93, "resistivity_times_mean_free_path_along_best_axis_1e-16_ohm_m2": 17.8, "resistivity_times_mean_free_path_along_worst_axis_1e-16_ohm_m2": 46.2}, "structure": {"cell": {"a": 4.2, "c": 9.999}, "sites": [["Th", "2g", 0, 0.5, 0.2486], ["Os", "1a", 0, 0, 0], ["Pt", "1b", 0.5, 0.5, 0], ["Pt", "2g", 0, 0.5, 0.6219], ["Si", "1c", 0.5, 0.5, 0.5], ["Si", "1d", 0, 0, 0.5], ["Si", "2g", 0, 0.5, 0.869]], "relaxed_in": "r²SCAN", "starting_structure": "a calculated one from the Alexandria database"}, "ground_state": {"method": "r²SCAN", "program": "dft", "energy_above_hull_meV_per_atom": 0, "magnetic_order": "none"}, "notes_on_the_results": {"notes": ["The plasma frequency is 3.93 eV in the ab plane and 2.31 along c, with a root mean square of 3.47. On their own k-mesh, these sums have 0.29 states per eV and atom at the Fermi level.", "The resistivity times λ is 17.8 × 10⁻¹⁶ Ω m² in the ab plane and 46.2 along c, with a harmonic mean of 22.4."]}, "run_times": {"this_property": ["r²SCAN single point with band energies (10 atoms, 256 k-points, bands at 50 k-points): 38 s on 4 vCPUs (Intel Xeon).", "r²SCAN single point with band energies, 4 runs (10 atoms, 256 k-points): from 16 s (bands at 288 k-points) to 26 s (bands at 320 k-points) on 16 vCPUs (Intel Xeon), summing to 86 s.", "BoltzTraP2, band interpolation and Boltzmann transport, 3 runs (10 atoms, 5 bands): from 4 s (50 irreducible k-points) to 5 s (288 irreducible k-points) on 4 vCPUs (AMD EPYC), summing to 13 s.", "Together these used 26 vCPU-minutes."]}}